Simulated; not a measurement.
{"formula": "Bi2(SO4)(TeO3)2", "space_group": "C2/c", "property": "point defect", "of": {"defect": "Cl on O's site", "site": ["O", "8f", 0.1957, 0.2665, 0.6218]}, "method": {"name": "HSE06 supercell at one k-point, with the atoms held where r²SCAN left them after a search in PBEsol, and corrected for its size", "program": "VASP 6.6.1, with our DFT code for the band gap and the permittivities, and pydefect 0.10.1 for the correction", "known_error": "Twenty donors' levels were 0.13 eV from measured ones on average, but the eight deeper than 0.1 eV were 0.3 off and the worst 1.2."}, "notes": ["A charge more negative than −1 would be unusual for this defect, and isn't counted. Its last electrons may be trapped on the host's atoms beside it.", "Only the nearest neighbours are listed, so longer bonds may be left out.", "The remaining notes are on the crystal's structure and ground state.", "With spin–orbit coupling a gap in r²SCAN is usually too narrow, so it needn't be nearer the real one than the gap without."], "caution": "Some of these results are doubtful; see the notes after them.", "structure": {"cell": {"a": 15.829, "b": 7.563, "c": 8.117, "beta": 112.79}, "sites": [["Bi", "8f", 0.1814, 0.1479, 0.1436], ["Te", "8f", 0.1139, 0.4263, 0.4647], ["S", "4e", 0, 0.8979, 0.25], ["O", "8f", 0.0128, 0.214, 0.9083], ["O", "8f", 0.0833, 0.0093, 0.2988], ["O", "8f", 0.1244, 0.3703, 0.2461], ["O", "8f", 0.1957, 0.2665, 0.6218], ["O", "8f", 0.2013, 0.3879, 0.0056]], "relaxed_in": "r²SCAN", "starting_structure": "a calculated one from the Materials Cloud three-dimensional crystals database, as copied in the data set Massive Atomic Diversity"}, "values": {"host_band_gap_eV": 4.94, "stable_charges": [1, 0, -1], "further_charges_may_be_stable": true, "transition_levels": [{"charges": "+1/0", "above_valence_band_eV": 3.14, "below_conduction_band_eV": 1.8}, {"charges": "0/-1", "above_valence_band_eV": 3.38, "below_conduction_band_eV": 1.56}]}, "ground_state": {"method": "r²SCAN", "program": "our DFT code", "energy_above_hull_meV_per_atom": 0, "magnetic_order": "none"}, "notes_on_the_results": {"notes": ["Charges from +3 to −3 were calculated, in a supercell of 90 atoms whose images lie 9.6 Å apart. There, at one mean-value k-point, away from Γ, VASP relaxed 27 defect structures with PBEsol, and then, with r²SCAN, the best at each charge that the defect held. A relaxation stops, often at its first step in the second functional, once it is predicted to gain under 4 meV more in the first or 8 meV in the second, and that gain is counted. One that runs out of steps may have up to 50 meV left. The size correction (after Kumagai and Oba) uses a static permittivity of 14 to 21 by axis. Of three sites it is on the one that is lowest at a charge of +1, by 0.31 and 0.84 eV in PBEsol. Its other charges were started only there, and on another site its levels may differ. Of the five sites that O has, only three were calculated.", "VASP then ran HSE06 on five of the defect's structures and on the perfect cell, with the atoms held. Those are the states that were stable in r²SCAN or might become so, and the hybrid hasn't tested any other charge. The valence-band top is the perfect cell's highest level, moved by r²SCAN's step from its k-point to the true top, and the gap of 4.9 eV is HSE06's by our DFT code. These values leave out spin–orbit coupling, which narrows the ground state's gap by 0.38 eV.", "The study in r²SCAN has these doubts. At a charge of −3, but for the move of the conduction-band bottom to HSE06's, electrons are bound hardly more deeply than in the perfect crystal, if at all, and may lie on the host. So that charge isn't counted. Whether a charge more negative than −1 is stable isn't known, since that turns on an energy that this method can't give. The hybrid ran only on its structures, so a level beside a charge of −3 isn't settled here either.", "As the Fermi level rises through the gap, the defect's charge seems to go from +1 to 0, then −1, then −3. (+1/0) lies 3.14 eV above the valence-band top and 1.80 eV below the conduction-band bottom. (0/−1) lies 3.38 eV above the valence-band top and 1.56 eV below the conduction-band bottom. (−1/−3) isn't settled, and came out 3.87 eV above the valence-band top and 1.07 eV below the conduction-band bottom. It takes more than one electron at once (negative U), and there the charge −2 lies 0.30 eV higher.", "Counting from the valence-band top, the study from r²SCAN's energies, in the same gap, has (+1/0) at 3.06 eV; (0/−1) at 3.40 eV; (−1/−3) at 3.77 eV. Not all of that study's levels are settled.", "At a charge of +1, it has 1 Te at 2.39 Å and 1 Bi at 2.82 Å, where O had 1 Te at 1.87 Å and 1 Bi at 2.23 Å, and lies 0.3 Å off the site. At a charge of 0, with one unpaired electron and 62% of the atoms' spin on one Te, it has 2 Bi at 2.62 to 2.95 Å, 1 Te at 2.80 Å and 5 O at 2.98 to 3.17 Å, where O had 1 Te at 1.87 Å, 1 Bi at 2.23 Å and 4 O at 2.82 to 3.24 Å, and lies 0.3 Å off the site, and one Te atom has moved 0.8 Å away from the defect's site. At a charge of −1, it has 2 Bi at 2.57 to 2.87 Å, 3 O at 3.00 to 3.12 Å and 1 Te at 3.09 Å, where O had 1 Te at 1.87 Å, 1 Bi at 2.23 Å and 2 O at 2.82 to 3.06 Å, and lies 0.4 Å off the site, and one Te atom has moved 1.0 Å away from the defect's site. At a charge of −3, it has 2 Bi at 2.54 to 2.92 Å, 4 O at 3.03 to 3.08 Å and 1 Te at 3.07 Å, where O had 1 Te at 1.87 Å, 1 Bi at 2.23 Å and 3 O at 2.79 to 3.06 Å, and lies 0.5 Å off the site, and one Te atom has moved 1.3 Å away from the defect's site.", "The charge 0 is stable by only 0.12 eV, which is within this method's error, so it may not be stable at all. In such a compound of Bi, HSE06's gap may be too wide as well as too narrow, and the levels' depths err with it.", "The remaining notes are on the crystal's structure and ground state.", "Without spin–orbit coupling, a wide gap in r²SCAN of an oxide of Bi is typically within about 10% of the measured edge of absorption."]}, "run_times": {"this_property": ["Our DFT code, r²SCAN single point (30 atoms, 3×3×3 k-mesh): 16 s on 4 vCPUs (AMD EPYC).", "Our DFT code, HSE06 single point with band energies (30 atoms, 16 k-points, bands at 2 k-points): 2.5 min on 16 vCPUs (AMD EPYC).", "Our DFT code, r²SCAN single point with band energies (30 atoms, 48 k-points, bands at 4 k-points): 12 s on 16 vCPUs (AMD EPYC).", "Our DFT code, r²SCAN DFPT Γ-point phonons, permittivity and Born charges with their ground state (30 atoms, 3×3×3 k-mesh, further k-points of its own for the field's response): 1.8 min on 16 vCPUs (AMD EPYC).", "Our DFT code, r²SCAN DFPT Γ-point phonons with their ground state (30 atoms, 100 k-points): 4.0 min on 16 vCPUs (AMD EPYC).", "pydefect, finite-size charge corrections, 32 runs: 2 to 3 s each on 4 vCPUs (AMD EPYC), summing to 72 s.", "Its runs, timed or not, include those on the perfect crystal, and the semilocal search for the defect's structures."]}}